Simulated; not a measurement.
{"formula": "LuTa3O9", "space_group": "Pnma", "property": "phonon spectrum", "method": {"name": "harmonic phonons by finite displacements in r²SCAN", "program": "The DFT code for the forces and phonopy 4.13 for the interpolation, with our own scripts for the force constants and sums", "known_error": "In our tests of r²SCAN on insulators without moments, the highest optical frequency at Γ, without any longitudinal shift, was typically 1.3% from the measured one (91 crystals) and the entropy at 298 K 1.2% (62), with nine in ten within about 6 and 4%, but one soft polar mode was 30% too low."}, "notes": ["The force constants are from frozen waves at 8 distinct wavevectors, on a superlattice that is at least 12 Å across.", "The LO–TO splitting is from Born charges and ε∞ found by perturbation theory with r²SCAN.", "The optical frequencies at Γ are without the shift of the longitudinal modes.", "The sums over the modes are given whether or not the crystal survives to each temperature, and leave out anharmonicity and thermal expansion.", "An instability between the calculated wavevectors could be missed, as could a weak one to a uniform strain.", "The Debye temperature is that of a Debye spectrum with the same mean frequency, and can lie far from the usual one, which rests on the sound waves.", "The dispersion's lines are in the reciprocal axes of the conventional cell, and run from Γ up to the wave that doubles the primitive cell. A point with * is interpolated, which is least sure for the lowest branches, and can make a real mode imaginary. At ζ = 0 the longitudinal modes have their shift for that direction. Only the lowest and the highest modes are listed, and … stands for the rest.", "Wavevectors q are in the reciprocal axes of the conventional cell.", "The values leave out spin–orbit coupling.", "The remaining notes are on the crystal's structure and ground state.", "In a wide-gap oxide of Ti, V, Nb, Ta, Mo or W, the gap in r²SCAN is typically 0 to 15% below the measured edge of absorption, by our tests."], "caution": "The crystal's structure or ground state is in some doubt; see the notes after the results.", "values": {"has_imaginary_modes": false, "highest_frequency_cm-1": 932, "optical_frequencies_at_gamma_cm-1": [41, 47, 65, 65, 67, 82, 84, 87, 89, 89, 92, 94, 98, 100, 100, 101, 103, 105, 120, 120, 124, 125, 127, 131, 134, 135, 157, 157, 159, 160, 170, 176, 177, 179, 182, 184, 191, 194, 199, 200, 207, 210, 215, 227, 227, 231, 235, 238, 239, 249, 252, 258, 258, 260, 260, 262, 267, 270, 272, 281, 285, 287, 292, 295, 314, 316, 317, 323, 323, 326, 329, 333, 337, 340, 343, 344, 344, 349, 356, 360, 361, 365, 370, 377, 384, 390, 391, 396, 397, 406, 409, 414, 417, 418, 428, 431, 435, 439, 444, 449, 457, 460, 469, 470, 473, 483, 483, 488, 495, 502, 504, 508, 532, 533, 540, 544, 551, 567, 568, 570, 585, 589, 592, 596, 599, 602, 607, 614, 615, 616, 619, 620, 643, 646, 656, 659, 679, 687, 687, 696, 701, 729, 762, 763, 795, 810, 828, 875, 877, 890, 897, 903, 909], "highest_longitudinal_frequency_at_gamma_cm-1": 932, "frequencies_at_zone_boundary_cm-1": {"q = (0, 0, 1/2)": [33, 33, 43, 43, 53, 53, 68, 68, 82, 82, 86, 86, 92, 92, 95, 95, 101, 101, 105, 105, 109, 109, 125, 125, 131, 131, 135, 135, 139, 139, 145, 145, 165, 165, 177, 177, 182, 182, 196, 196, 200, 200, 204, 204, 214, 214, 235, 235, 238, 238, 246, 246, 252, 252, 256, 256, 262, 262, 268, 268, 272, 272, 274, 274, 297, 297, 310, 310, 317, 317, 329, 329, 329, 329, 337, 337, 339, 339, 349, 349, 359, 359, 371, 371, 372, 372, 379, 379, 392, 392, 397, 397, 399, 399, 421, 421, 431, 431, 432, 432, 441, 441, 456, 456, 462, 462, 488, 488, 488, 488, 497, 497, 508, 508, 524, 524, 525, 525, 547, 547, 581, 581, 587, 587, 598, 598, 602, 602, 611, 611, 611, 611, 620, 620, 621, 621, 646, 646, 687, 687, 688, 688, 697, 697, 751, 751, 799, 799, 823, 823, 876, 876, 893, 893, 907, 907], "q = (1/2, 0, 1/2)": [46, 46, 62, 62, 72, 72, 75, 75, 83, 83, 84, 84, 89, 89, 102, 102, 108, 108, 109, 109, 125, 125, 133, 133, 136, 136, 145, 145, 149, 149, 150, 150, 161, 161, 163, 163, 181, 181, 191, 191, 191, 191, 200, 200, 214, 214, 222, 222, 225, 225, 227, 227, 246, 246, 256, 256, 260, 260, 269, 269, 273, 273, 287, 287, 298, 298, 304, 304, 311, 311, 316, 316, 318, 318, 338, 338, 347, 347, 348, 348, 354, 354, 359, 359, 370, 370, 382, 382, 386, 386, 406, 406, 416, 416, 421, 421, 436, 436, 443, 443, 446, 446, 468, 468, 469, 469, 486, 486, 497, 497, 517, 517, 519, 519, 544, 544, 550, 550, 563, 563, 566, 566, 580, 580, 584, 584, 606, 606, 608, 608, 611, 611, 623, 623, 634, 634, 677, 677, 686, 686, 689, 689, 696, 696, 721, 721, 795, 795, 823, 823, 874, 874, 897, 897, 897, 897], "q = (1/2, 0, 0)": [46, 46, 63, 63, 73, 73, 73, 73, 85, 85, 96, 96, 96, 96, 99, 99, 107, 107, 109, 109, 118, 118, 125, 125, 131, 131, 140, 140, 150, 150, 157, 157, 158, 158, 166, 166, 183, 183, 189, 189, 189, 189, 202, 202, 212, 212, 219, 219, 224, 224, 238, 238, 243, 243, 256, 256, 262, 262, 269, 269, 274, 274, 287, 287, 299, 299, 306, 306, 310, 310, 311, 311, 322, 322, 337, 337, 344, 344, 348, 348, 360, 360, 364, 364, 371, 371, 380, 380, 384, 384, 410, 410, 413, 413, 423, 423, 434, 434, 443, 443, 450, 450, 458, 458, 470, 470, 474, 474, 503, 503, 519, 519, 529, 529, 535, 535, 546, 546, 568, 568, 572, 572, 574, 574, 578, 578, 605, 605, 612, 612, 613, 613, 625, 625, 636, 636, 672, 672, 684, 684, 684, 684, 699, 699, 735, 735, 785, 785, 825, 825, 874, 874, 896, 896, 898, 898], "q = (0, 1/2, 0)": [52, 52, 59, 59, 84, 84, 88, 88, 91, 91, 92, 92, 100, 100, 101, 101, 108, 108, 117, 117, 122, 122, 140, 140, 148, 148, 152, 152, 161, 161, 170, 170, 170, 170, 174, 174, 180, 180, 180, 180, 186, 186, 199, 199, 209, 209, 232, 232, 239, 239, 240, 240, 244, 244, 244, 244, 260, 260, 261, 261, 271, 271, 277, 277, 286, 286, 295, 295, 305, 305, 315, 315, 322, 322, 334, 334, 345, 345, 351, 351, 354, 354, 369, 369, 375, 375, 384, 384, 398, 398, 409, 409, 418, 418, 426, 426, 431, 431, 435, 435, 439, 439, 450, 450, 454, 454, 468, 468, 481, 481, 485, 485, 493, 493, 519, 519, 544, 544, 557, 557, 559, 559, 588, 588, 605, 605, 605, 605, 614, 614, 620, 620, 639, 639, 647, 647, 679, 679, 685, 685, 691, 691, 710, 710, 805, 805, 816, 816, 846, 846, 850, 850, 879, 879, 920, 920], "q = (0, 1/2, 1/2)": [67, 67, 73, 73, 75, 75, 78, 78, 90, 90, 91, 91, 103, 103, 106, 106, 114, 114, 120, 120, 128, 128, 128, 128, 141, 141, 149, 149, 156, 156, 168, 168, 169, 169, 177, 177, 184, 184, 188, 188, 190, 190, 191, 191, 208, 208, 225, 225, 238, 238, 241, 241, 246, 246, 253, 253, 257, 257, 266, 266, 267, 267, 276, 276, 285, 285, 302, 302, 308, 308, 313, 313, 326, 326, 328, 328, 336, 336, 348, 348, 350, 350, 366, 366, 390, 390, 397, 397, 401, 401, 405, 405, 411, 411, 414, 414, 434, 434, 434, 434, 439, 439, 443, 443, 463, 463, 465, 465, 478, 478, 487, 487, 511, 511, 518, 518, 529, 529, 549, 549, 581, 581, 590, 590, 596, 596, 606, 606, 620, 620, 622, 622, 630, 630, 641, 641, 679, 679, 683, 683, 700, 700, 706, 706, 805, 805, 816, 816, 846, 846, 851, 851, 880, 880, 916, 916], "q = (1/2, 1/2, 1/2)": [74, 74, 74, 74, 86, 86, 86, 86, 91, 91, 91, 91, 105, 105, 105, 105, 129, 129, 129, 129, 139, 139, 139, 139, 154, 154, 154, 154, 161, 161, 161, 161, 171, 171, 171, 171, 183, 183, 183, 183, 190, 190, 190, 190, 210, 210, 210, 210, 243, 243, 243, 243, 248, 248, 248, 248, 256, 256, 256, 256, 271, 271, 271, 271, 292, 292, 292, 292, 304, 304, 304, 304, 323, 323, 323, 323, 343, 343, 343, 343, 357, 357, 357, 357, 377, 377, 377, 377, 394, 394, 394, 394, 432, 432, 432, 432, 443, 443, 443, 443, 451, 451, 451, 451, 471, 471, 471, 471, 482, 482, 482, 482, 542, 542, 542, 542, 563, 563, 563, 563, 575, 575, 575, 575, 595, 595, 595, 595, 624, 624, 624, 624, 634, 634, 634, 634, 679, 679, 679, 679, 701, 701, 701, 701, 802, 802, 802, 802, 848, 848, 848, 848, 887, 887, 887, 887], "q = (1/2, 1/2, 0)": [79, 79, 79, 79, 87, 87, 87, 87, 98, 98, 98, 98, 104, 104, 104, 104, 119, 119, 119, 119, 134, 134, 134, 134, 155, 155, 155, 155, 162, 162, 162, 162, 174, 174, 174, 174, 183, 183, 183, 183, 190, 190, 190, 190, 210, 210, 210, 210, 239, 239, 239, 239, 249, 249, 249, 249, 260, 260, 260, 260, 272, 272, 272, 272, 293, 293, 293, 293, 304, 304, 304, 304, 318, 318, 318, 318, 347, 347, 347, 347, 356, 356, 356, 356, 374, 374, 374, 374, 411, 411, 411, 411, 419, 419, 419, 419, 442, 442, 442, 442, 451, 451, 451, 451, 462, 462, 462, 462, 490, 490, 490, 490, 548, 548, 548, 548, 558, 558, 558, 558, 573, 573, 573, 573, 594, 594, 594, 594, 624, 624, 624, 624, 642, 642, 642, 642, 671, 671, 671, 671, 705, 705, 705, 705, 803, 803, 803, 803, 848, 848, 848, 848, 887, 887, 887, 887]}, "dispersion_cm-1": {"(ζ, 0, 0)": {"ζ = 0": [0, 0, 0, 41, 47, 65, 65, 67, 82, 84, 87, 89, 89, 91, 94, 100, 100, "…", 877, 890, 897, 903, 909], "ζ = 1/4*": [36, 42, 44, 52, 62, 72, 74, 77, 83, 86, 88, 89, 90, 90, 100, "…", 876, 892, 897, 901, 904], "ζ = 1/2": [46, 46, 63, 63, 73, 73, 73, 73, 85, 85, 96, 96, 97, 97, 99, 99, 107, 107, 109, 109, 118, 118, 125, 125, 131, 131, 140, 140, 150, 150, "…", 785, 785, 825, 825, 874, 874, 896, 896, 898, 898]}, "(0, ζ, 0)": {"ζ = 0": [0, 0, 0, 41, 59, 65, 65, 67, 82, 87, 87, 89, 89, 91, 94, 98, 100, "…", 877, 890, 897, 909, 932], "ζ = 1/4*": [29, 33, 63, 68, 74, 74, 78, 81, 85, 85, 90, 92, 92, 99, 100, 100, "…", 869, 884, 891, 912, 930], "ζ = 1/2": [52, 52, 59, 59, 84, 84, 88, 88, 91, 91, 92, 92, 100, 100, 101, 101, 108, 108, 117, 117, 122, 122, 140, 140, 148, 148, 152, 152, 161, 161, "…", 816, 816, 846, 846, 850, 850, 879, 879, 920, 920]}, "(0, 0, ζ)": {"ζ = 0": [0, 0, 0, 41, 47, 65, 65, 67, 82, 84, 87, 89, 89, 91, 94, 98, 100, "…", 877, 890, 897, 903, 909], "ζ = 1/4*": [18, 22, 37, 40, 48, 59, 61, 72, 83, 84, 85, 89, 90, 94, 96, "…", 876, 891, 895, 905, 908], "ζ = 1/2": [33, 33, 43, 43, 53, 53, 68, 68, 82, 82, 86, 86, 92, 92, 95, 95, 101, 101, 105, 105, 109, 109, 125, 125, 131, 131, 135, 135, 139, 139, "…", 799, 799, 823, 823, 876, 876, 893, 893, 907, 907]}}, "density_of_states": {"bin_width_cm-1": 50, "percent_of_modes": [1, 8, 10, 9, 7, 8, 8, 7, 8, 6, 4, 6, 6, 4, 1, 1, 2, 3, 1]}, "mean_frequency_cm-1": 378, "mean_frequency_by_element_cm-1": {"Lu": 118, "Ta": 186, "O": 471}, "debye_temperature_of_the_mean_frequency_K": 725, "widest_gap_cm-1": 0, "zero_point_energy_meV_per_atom": 70.3, "vibrational_free_energy_meV_per_atom": {"50 K": 70, "100 K": 69, "200 K": 60, "298 K": 43, "600 K": -41, "1000 K": -208}, "vibrational_entropy_J_per_K_mol_atoms": {"50 K": 1.3, "100 K": 4.8, "200 K": 12.4, "298 K": 19.1, "600 K": 33.8, "1000 K": 45.8}, "isochoric_heat_capacity_J_per_K_mol_atoms": {"50 K": 3.0, "100 K": 7.6, "200 K": 14.6, "298 K": 18.6, "600 K": 22.9, "1000 K": 24.1}, "isochoric_specific_heat_at_298_K_J_per_g_K": 0.28, "mean_on_site_force_constant_N_per_m": {"Lu": 180, "Ta": 506, "O": 246}, "rms_displacement_along_one_axis_at_298_K_Å": {"Lu": 0.067, "Ta": 0.054, "O": 0.074}, "rms_displacement_along_one_axis_at_0_K_Å": {"Lu": 0.031, "Ta": 0.026, "O": 0.053}, "rms_displacement_by_axis_at_298_K_Å": {"Lu": {"a": 0.061, "b": 0.067, "c": 0.073}, "Ta": {"a": 0.052, "b": 0.055, "c": 0.055}, "O": {"a": 0.071, "b": 0.077, "c": 0.073}}}, "structure": {"cell": {"a": 6.365, "b": 7.535, "c": 12.423}, "sites": [["Lu", "4c", 0.0594, 0.25, 0.4651], ["Ta", "4a", 0, 0, 0], ["Ta", "8d", 0.1948, 0.0027, 0.7116], ["O", "4c", 0.1469, 0.25, 0.663], ["O", "4c", 0.3023, 0.25, 0.1903], ["O", "4c", 0.4226, 0.25, 0.4702], ["O", "8d", 0.0075, 0.0505, 0.8423], ["O", "8d", 0.1136, 0.0426, 0.3315], ["O", "8d", 0.2016, 0.534, 0.5344]], "relaxed_in": "r²SCAN", "starting_structure": "a calculated one from the Materials Project"}, "ground_state": {"method": "r²SCAN", "program": "dft", "energy_above_hull_meV_per_atom": 21, "magnetic_order": "none"}, "notes_on_the_results": {"notes": ["The zone's boundary is listed only where a wave doubles the cell. The softest mode there has 75% of its kinetic energy on Ta and 16% on Lu, and moves the atoms mostly along b. Ta moves furthest.", "The spectrum has no gap wider than 6 cm⁻¹.", "The remaining notes are on the crystal's structure and ground state.", "Another structure of this formula, one from the Materials Project in space group P2_1/m, lies 16 meV per atom below the crystal."]}, "run_times": {"this_property": ["r²SCAN single point, 194 runs: from 24 s (52 atoms, 32 k-points) to 3.1 min (104 atoms, 16 k-points) on 16 vCPUs (Intel Xeon), summing to 4.7 h.", "r²SCAN DFPT permittivity and Born charges with their ground state (52 atoms, 18 k-points, further k-points of its own for the field's response): 82 s on 16 vCPUs (Intel Xeon).", "phonopy, phonon spectrum and thermal properties from given force constants (52 atoms): 27 s on 4 vCPUs (Intel Xeon).", "phonopy, phonon density of states from given force constants (52 atoms): 5 s on 4 vCPUs (Intel Xeon).", "phonopy, phonon dispersion from given force constants (52 atoms): 4 s on 4 vCPUs (Intel Xeon).", "Together these used 75 vCPU-hours."]}}